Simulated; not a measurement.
{"material": "amorphous B₀.₈Hf₀.₂O₁.₆ on monolayer MoTe₂", "family": "amorphous insulators on monolayer channels", "design": {"channel": "MoTe2", "host": "B", "guest": "Hf", "share": 0.2, "nitrogen": 0}, "what": "one periodic stack of amorphous B₀.₈Hf₀.₂O₁.₆ and monolayer MoTe₂, with two interfaces", "formula": "Hf13Mo12B52H8O108Te24", "method": "A stack is periodic, with one perfect trigonal prismatic sheet of 12 formula units between the two faces of a film of the insulator. The film was melted and quenched alone by the learned potential PET-MAD, with every mass set to 25 u, and four hydrogens on each face, which extra anions balance (two H₂O in an oxide). Restraints kept it within 21 Å, the anions apart, and each hydrogen on an anion near its face. That potential, with D3's dispersion, laid the sheet on the film and set the stack's height. Then r²SCAN+rVV10 relaxed its atoms for up to about eight steps at Γ, and r²SCAN at one other k-point lined up the sheet and the film's middle by the potentials at their atoms. The insulator's edges are medians over 6 cells of the glass alone, which PET-MAD quenched and r²SCAN relaxed. They are from PBE0 with 1/ε∞ of exact exchange, in one snapshot of PET-MAD's zero-point and 300 K vibrations. The sheet is cut from the 2H crystal, as r²SCAN+rVV10 relaxes that. Its edges are the free sheet's in HSE06, each moved as spin–orbit coupling moves r²SCAN's. The code is our DFT code, but for the crystal, the spin–orbit shifts and the glass's ε∞, which are VASP's.", "check_against_measurements": {"summary": "This method failed its check, against 20 barriers for holes by photoemission on MoS₂ and WS₂ of one or more layers. A change of insulator was 1.31 eV off (root mean square), where 0.5 was allowed and predicting no change gives 1.28. The values were 1.0 eV off, and the worst, one each of TiO₂ and ZnO, 2.5 eV. Three changes of channel on silica were 0.95 eV off, against 0.57. Six conduction edges by internal photoemission were from 0.4 eV too low to 1.4 eV too high. These figures are from before hydrogen was tethered to the anions in the melt. The channel's gap, which the barrier for electrons subtracts, is unchecked, as are the density, the permittivity and the bonds.", "properties": {}}, "caveats": ["The barriers rest on the dipoles of the film's faces, which the potential and the assumed amount of hydrogen set, and the standard errors leave that out. The potential feels no long-range field, and nothing keeps a film unpolarised. So a stack's barriers are for the film's middle, between faces whose own can differ by 2 eV. An insulator that is grown on a sheet may meet it quite differently, and its screening of the sheet's gap isn't included.", "A stack has a gap if r²SCAN gives it over 0.3 eV at its one k-point. The others are averaged in, and the mean is unsound if they are the majority.", "By our own rule, a cell is partly crystallised if its cations' strongest Bragg peak is over half a perfect crystal's. Glassy ones have 0.15 to 0.4 of it, and some lie between.", "The hybrid's gaps of these glasses can miss those of real films by about 2 eV either way. Silica's is 9.9 eV against a measured 8.9 (Afanas'ev and Stesmans, 2000).", "The quick quench leaves defects in some films, such as molecules of water, or silicon with under four anions."], "this_stack": {"electron_barrier_ev": 2.195, "hole_barrier_ev": 5.469, "r2scan_gap_at_one_k_point_ev": 1.535}, "mean_of_all_stacks": {"electron_barrier_ev": 2.678, "hole_barrier_ev": 4.985, "percent_with_a_gap": 100.0}, "partly_crystallised": false, "strongest_bragg_peak_of_the_cations": 0.1, "closest_pair_across_without_hydrogen": {"atoms": "Te–O", "angstrom": 3.26}, "hydrogens_on_no_anion": 0, "oxygens_with_two_or_more_hydrogens": 0, "quench_ps": 14.4, "structure_from_learned_potential": {"lattice_angstrom": [[12.271, 0.0, 0.0], [-6.135, 10.627, 0.0], [0.0, 0.0, 27.285]], "sites_fractional": [["Mo", 0.192, 0.6866, 0.0584], ["Te", 0.8585, 0.3535, 0.9922], ["Te", 0.8592, 0.3535, 0.1241], ["Mo", 0.3591, 0.0192, 0.0577], ["Te", 0.0254, 0.6858, 0.992], ["Te", 0.0256, 0.6866, 0.1245], ["Mo", 0.1923, 0.1861, 0.0571], ["Te", 0.8596, 0.8526, 0.9926], ["Te", 0.8594, 0.8531, 0.1233], ["Mo", 0.3592, 0.5198, 0.0579], ["Te", 0.0253, 0.1859, 0.9915], ["Te", 0.0275, 0.1876, 0.1233], ["Mo", 0.5253, 0.8529, 0.0591], ["Te", 0.192, 0.5198, 0.9924], ["Te", 0.1917, 0.5187, 0.1235], ["Mo", 0.5253, 0.3531, 0.0574], ["Te", 0.1923, 0.0186, 0.9914], ["Te", 0.1932, 0.0205, 0.1232], ["Mo", 0.6918, 0.6864, 0.0582], ["Te", 0.3586, 0.353, 0.9916], ["Te", 0.3583, 0.3523, 0.1234], ["Mo", 0.8603, 0.0204, 0.058], ["Te", 0.5257, 0.6871, 0.9925], ["Te", 0.525, 0.6858, 0.1246], ["Mo", 0.6925, 0.1874, 0.0581], ["Te", 0.3589, 0.8514, 0.9925], ["Te", 0.3586, 0.853, 0.1247], ["Mo", 0.8589, 0.5202, 0.0583], ["Te", 0.5256, 0.1858, 0.9916], ["Te", 0.5252, 0.187, 0.1232], ["Mo", 0.0266, 0.8529, 0.0579], ["Te", 0.6926, 0.5205, 0.9919], ["Te", 0.691, 0.5191, 0.1238], ["Mo", 0.025, 0.3526, 0.0577], ["Te", 0.6916, 0.0191, 0.9937], ["Te", 0.6941, 0.0213, 0.1238], ["O", 0.888, 0.2918, 0.4618], ["O", 0.6949, 0.1245, 0.2817], ["B", 0.9085, 0.7699, 0.6349], ["B", 0.3813, 0.179, 0.8089], ["B", 0.2995, 0.8232, 0.592], ["O", 0.4225, 0.3318, 0.3493], ["O", 0.7449, 0.2285, 0.7744], ["O", 0.3117, 0.7338, 0.4179], ["O", 0.9549, 0.2927, 0.7535], ["O", 0.7101, 0.1943, 0.6158], ["B", 0.222, 0.9001, 0.3239], ["O", 0.159, 0.3658, 0.7258], ["O", 0.2375, 0.8545, 0.8698], ["O", 0.3776, 0.1148, 0.6859], ["O", 0.5701, 0.9035, 0.6858], ["B", 0.392, 0.0354, 0.5626], ["O", 0.5413, 0.2392, 0.293], ["B", 0.3129, 0.0024, 0.7106], ["B", 0.8309, 0.2424, 0.7403], ["Hf", 0.6619, 0.2295, 0.8343], ["O", 0.0262, 0.5756, 0.7558], ["O", 0.2406, 0.127, 0.4005], ["O", 0.349, 0.3709, 0.7127], ["O", 0.9693, 0.87, 0.6056], ["O", 0.4808, 0.6992, 0.405], ["B", 0.4734, 0.158, 0.2545], ["B", 0.0498, 0.5997, 0.4186], ["B", 0.7947, 0.232, 0.428], ["B", 0.389, 0.5432, 0.6284], ["O", 0.5665, 0.1266, 0.3712], ["O", 0.1368, 0.5654, 0.3219], ["O", 0.8899, 0.654, 0.773], ["O", 0.9603, 0.6364, 0.2658], ["B", 0.309, 0.6819, 0.5255], ["B", 0.3545, 0.6502, 0.415], ["O", 0.3215, 0.0132, 0.3306], ["Hf", 0.5596, 0.4494, 0.3064], ["O", 0.7344, 0.788, 0.8843], ["O", 0.3957, 0.6526, 0.5063], ["O", 0.4434, 0.1828, 0.4399], ["B", 0.1421, 0.6729, 0.3367], ["B", 0.7289, 0.8402, 0.7553], ["B", 0.3389, 0.8453, 0.8538], ["B", 0.3667, 0.6882, 0.7965], ["B", 0.2142, 0.4034, 0.4311], ["O", 0.3532, 0.6789, 0.7465], ["Hf", 0.5437, 0.2884, 0.4988], ["Hf", 0.5848, 0.6652, 0.8431], ["O", 0.5836, 0.7356, 0.5578], ["O", 0.8386, 0.0118, 0.8838], ["B", 0.3412, 0.2584, 0.2467], ["Hf", 0.0071, 0.824, 0.5409], ["O", 0.495, 0.9411, 0.4208], ["O", 0.2787, 0.7771, 0.6377], ["Hf", 0.9119, 0.7681, 0.2729], ["O", 0.1439, 0.2195, 0.3538], ["O", 0.0272, 0.481, 0.4175], ["O", 0.6832, 0.1255, 0.4413], ["O", 0.0793, 0.8958, 0.8421], ["O", 0.288, 0.9257, 0.5773], ["O", 0.6658, 0.0934, 0.8725], ["B", 0.9122, 0.8587, 0.7187], ["O", 0.9524, 0.5821, 0.6756], ["O", 0.7538, 0.8998, 0.7108], ["O", 0.5029, 0.0703, 0.2368], ["O", 0.6408, 0.8077, 0.7873], ["O", 0.7787, 0.8151, 0.2487], ["B", 0.0054, 0.3792, 0.445], ["B", 0.104, 0.6606, 0.5054], ["O", 0.6098, 0.8786, 0.881], ["B", 0.8437, 0.5318, 0.2732], ["B", 0.5791, 0.7076, 0.4289], ["O", 0.658, 0.3897, 0.3619], ["Hf", 0.2607, 0.0388, 0.4617], ["O", 0.6758, 0.8492, 0.3281], ["O", 0.5238, 0.2903, 0.6434], ["O", 0.064, 0.6982, 0.8254], ["O", 0.7403, 0.4459, 0.6534], ["B", 0.9926, 0.6442, 0.7848], ["B", 0.3099, 0.262, 0.739], ["O", 0.5177, 0.5204, 0.8887], ["O", 0.6838, 0.7386, 0.3991], ["O", 0.0993, 0.8875, 0.3225], ["B", 0.5006, 0.19, 0.6729], ["O", 0.6459, 0.2549, 0.5442], ["O", 0.2187, 0.2211, 0.2523], ["B", 0.6232, 0.4085, 0.6345], ["O", 0.8021, 0.2096, 0.692], ["O", 0.6132, 0.9499, 0.2345], ["O", 0.3615, 0.9304, 0.7247], ["B", 0.134, 0.0353, 0.724], ["O", 0.7486, 0.5641, 0.2741], ["O", 0.5998, 0.4871, 0.6069], ["O", 0.8953, 0.12, 0.3187], ["B", 0.0189, 0.8671, 0.361], ["B", 0.576, 0.9692, 0.8745], ["O", 0.3894, 0.2627, 0.7739], ["O", 0.1215, 0.9776, 0.5078], ["B", 0.7099, 0.454, 0.406], ["O", 0.3249, 0.7613, 0.8195], ["Hf", 0.7692, 0.9853, 0.2784], ["B", 0.7324, 0.8959, 0.8835], ["O", 0.4845, 0.3891, 0.5343], ["Hf", 0.3883, 0.8021, 0.695], ["O", 0.0273, 0.8971, 0.2266], ["B", 0.6648, 0.8827, 0.6759], ["O", 0.491, 0.1914, 0.8256], ["Hf", 0.4258, 0.1793, 0.3657], ["O", 0.1901, 0.6189, 0.5068], ["B", 0.1265, 0.8156, 0.8451], ["Hf", 0.0691, 0.2158, 0.2899], ["O", 0.9408, 0.0688, 0.2377], ["B", 0.2659, 0.4091, 0.6991], ["O", 0.8655, 0.7583, 0.4949], ["O", 0.8224, 0.4149, 0.282], ["B", 0.2152, 0.2257, 0.3921], ["B", 0.1512, 0.0261, 0.8427], ["O", 0.5919, 0.168, 0.6892], ["O", 0.0399, 0.4538, 0.6929], ["B", 0.0519, 0.3711, 0.7235], ["O", 0.754, 0.3878, 0.8688], ["B", 0.4949, 0.4484, 0.5772], ["O", 0.1946, 0.1612, 0.7291], ["Hf", 0.718, 0.2693, 0.325], ["O", 0.4052, 0.4781, 0.5914], ["O", 0.0053, 0.9765, 0.7243], ["O", 0.8277, 0.8049, 0.7617], ["O", 0.6693, 0.4003, 0.4502], ["B", 0.6206, 0.1736, 0.5815], ["O", 0.2713, 0.0811, 0.8255], ["O", 0.2782, 0.5248, 0.4155], ["O", 0.374, 0.1644, 0.2353], ["B", 0.8002, 0.683, 0.7825], ["O", 0.4527, 0.9358, 0.8724], ["O", 0.5939, 0.623, 0.3243], ["B", 0.8513, 0.5567, 0.648], ["O", 0.502, 0.0678, 0.5872], ["O", 0.8024, 0.5778, 0.4027], ["O", 0.5934, 0.6936, 0.477], ["O", 0.1886, 0.9621, 0.7213], ["O", 0.4635, 0.6735, 0.633], ["O", 0.8833, 0.7732, 0.6836], ["O", 0.8943, 0.8089, 0.3448], ["O", 0.0991, 0.3531, 0.453], ["O", 0.2229, 0.7898, 0.3157], ["B", 0.0018, 0.5346, 0.7081], ["Hf", 0.8504, 0.744, 0.4251], ["B", 0.1448, 0.5109, 0.2789], ["B", 0.5196, 0.6931, 0.5154], ["B", 0.5728, 0.7499, 0.6063], ["O", 0.074, 0.6716, 0.377], ["B", 0.5982, 0.0458, 0.2498], ["B", 0.368, 0.8628, 0.4247], ["O", 0.4149, 0.6295, 0.8229], ["O", 0.6753, 0.839, 0.6306], ["O", 0.0433, 0.654, 0.4621], ["O", 0.3512, 0.7777, 0.5579], ["O", 0.0804, 0.7122, 0.5445], ["O", 0.2008, 0.5844, 0.2385], ["B", 0.7001, 0.1902, 0.6656], ["O", 0.0992, 0.385, 0.2768], ["O", 0.8161, 0.2763, 0.3814], ["O", 0.2922, 0.4895, 0.6605], ["O", 0.6914, 0.613, 0.8044], ["O", 0.0337, 0.8776, 0.4098], ["O", 0.1025, 0.0972, 0.8587], ["B", 0.5806, 0.0657, 0.411], ["O", 0.4414, 0.3807, 0.251], ["O", 0.8652, 0.6506, 0.6157], ["O", 0.2899, 0.9063, 0.4386], ["B", 0.6471, 0.7371, 0.3455], ["O", 0.2604, 0.3223, 0.4258], ["O", 0.3854, 0.1051, 0.5245], ["H", 0.968, 0.0202, 0.2185], ["H", 0.6932, 0.7461, 0.2511], ["H", 0.1144, 0.9583, 0.2322], ["H", 0.2277, 0.6713, 0.2452], ["H", 0.8169, 0.0774, 0.8809], ["H", 0.4326, 0.4519, 0.8875], ["H", 0.7408, 0.4586, 0.8697], ["H", 0.0141, 0.0507, 0.8674]]}, "structure_after_r2scan": {"lattice_angstrom": [[12.271, 0.0, 0.0], [-6.135, 10.627, 0.0], [0.0, 0.0, 27.285]], "sites_fractional": [["Mo", 0.2242, 0.7168, 0.0558], ["Te", 0.8917, 0.3835, 0.99], ["Te", 0.8918, 0.3844, 0.1225], ["Mo", 0.3918, 0.0503, 0.0565], ["Te", 0.0575, 0.7161, 0.9895], ["Te", 0.0578, 0.7156, 0.122], ["Mo", 0.2225, 0.2151, 0.0564], ["Te", 0.891, 0.8838, 0.9902], ["Te", 0.8916, 0.8838, 0.1214], ["Mo", 0.3914, 0.55, 0.0565], ["Te", 0.0577, 0.2169, 0.9898], ["Te", 0.0586, 0.2183, 0.1225], ["Mo", 0.5571, 0.8824, 0.0573], ["Te", 0.2249, 0.5499, 0.9901], ["Te", 0.2252, 0.5505, 0.1216], ["Mo", 0.5575, 0.3827, 0.0562], ["Te", 0.2243, 0.0493, 0.9902], ["Te", 0.2233, 0.0484, 0.1219], ["Mo", 0.7234, 0.7173, 0.0563], ["Te", 0.3891, 0.3814, 0.9913], ["Te", 0.3902, 0.3821, 0.1222], ["Mo", 0.8928, 0.0516, 0.0563], ["Te", 0.5562, 0.7165, 0.9909], ["Te", 0.5575, 0.716, 0.1232], ["Mo", 0.7247, 0.2188, 0.0563], ["Te", 0.3922, 0.8836, 0.9907], ["Te", 0.3899, 0.8825, 0.1227], ["Mo", 0.8917, 0.5502, 0.0559], ["Te", 0.5575, 0.2166, 0.99], ["Te", 0.5582, 0.2176, 0.1224], ["Mo", 0.0574, 0.8818, 0.0559], ["Te", 0.7241, 0.5509, 0.9906], ["Te", 0.7247, 0.5505, 0.122], ["Mo", 0.0578, 0.3834, 0.0562], ["Te", 0.7242, 0.0503, 0.9918], ["Te", 0.7258, 0.0521, 0.1221], ["O", 0.8921, 0.2699, 0.4662], ["O", 0.7048, 0.0997, 0.2866], ["B", 0.8921, 0.7884, 0.6312], ["B", 0.3723, 0.2091, 0.8115], ["B", 0.2823, 0.8123, 0.5974], ["O", 0.4311, 0.3104, 0.3517], ["O", 0.7371, 0.2712, 0.7766], ["O", 0.3151, 0.7128, 0.4156], ["O", 0.9454, 0.3331, 0.7531], ["O", 0.6857, 0.1894, 0.6203], ["B", 0.2302, 0.8748, 0.327], ["O", 0.1393, 0.378, 0.7209], ["O", 0.237, 0.8867, 0.8604], ["O", 0.361, 0.1307, 0.6875], ["O", 0.5478, 0.9059, 0.6902], ["B", 0.3679, 0.0223, 0.5655], ["O", 0.5519, 0.2178, 0.2962], ["B", 0.2972, 0.0188, 0.7129], ["B", 0.8191, 0.2759, 0.7429], ["Hf", 0.6513, 0.2545, 0.8384], ["O", 0.0443, 0.6215, 0.7388], ["O", 0.2416, 0.1065, 0.3976], ["O", 0.3259, 0.3753, 0.7083], ["O", 0.9643, 0.8887, 0.6038], ["O", 0.4855, 0.6761, 0.4062], ["B", 0.4828, 0.1348, 0.2577], ["B", 0.0449, 0.5771, 0.4209], ["B", 0.801, 0.2038, 0.4322], ["B", 0.3781, 0.5463, 0.6249], ["O", 0.5735, 0.1052, 0.3765], ["O", 0.1346, 0.5364, 0.3246], ["O", 0.887, 0.6659, 0.764], ["O", 0.972, 0.6143, 0.2751], ["B", 0.3056, 0.6847, 0.5276], ["B", 0.3594, 0.6301, 0.4159], ["O", 0.3324, 0.9849, 0.3358], ["Hf", 0.5678, 0.4228, 0.3072], ["O", 0.6905, 0.7763, 0.879], ["O", 0.3984, 0.6671, 0.5063], ["O", 0.4337, 0.1509, 0.4419], ["B", 0.1407, 0.6449, 0.3385], ["B", 0.7068, 0.8347, 0.7549], ["B", 0.3354, 0.8659, 0.8512], ["B", 0.3504, 0.6856, 0.8053], ["B", 0.2189, 0.3816, 0.4329], ["O", 0.3334, 0.693, 0.7554], ["Hf", 0.5171, 0.2681, 0.4999], ["Hf", 0.5635, 0.6386, 0.8376], ["O", 0.5821, 0.7501, 0.5592], ["O", 0.8144, 0.999, 0.8726], ["B", 0.3471, 0.2321, 0.2494], ["Hf", 0.995, 0.814, 0.5434], ["O", 0.4962, 0.919, 0.4258], ["O", 0.2625, 0.7722, 0.6441], ["Hf", 0.9284, 0.7495, 0.2753], ["O", 0.156, 0.2121, 0.3525], ["O", 0.03, 0.4617, 0.4234], ["O", 0.6885, 0.0993, 0.4461], ["O", 0.0758, 0.9234, 0.8325], ["O", 0.2661, 0.9104, 0.5804], ["O", 0.6657, 0.1139, 0.8681], ["B", 0.8907, 0.869, 0.716], ["O", 0.9477, 0.6018, 0.6615], ["O", 0.7362, 0.9076, 0.7131], ["O", 0.5154, 0.0502, 0.2402], ["O", 0.6103, 0.7853, 0.7831], ["O", 0.7921, 0.7923, 0.252], ["B", 0.0092, 0.3571, 0.4485], ["B", 0.0938, 0.6504, 0.5063], ["O", 0.5878, 0.8931, 0.8785], ["B", 0.8547, 0.5092, 0.2806], ["B", 0.5846, 0.6913, 0.432], ["O", 0.6598, 0.3588, 0.3666], ["Hf", 0.2445, 0.0067, 0.4581], ["O", 0.6776, 0.818, 0.3306], ["O", 0.5116, 0.3041, 0.6443], ["O", 0.078, 0.7373, 0.8095], ["O", 0.7302, 0.4632, 0.6483], ["B", 0.0022, 0.6777, 0.7711], ["B", 0.2908, 0.2735, 0.7387], ["O", 0.5169, 0.4894, 0.8771], ["O", 0.6889, 0.7124, 0.4036], ["O", 0.111, 0.8698, 0.3253], ["B", 0.4851, 0.2053, 0.6753], ["O", 0.6209, 0.2411, 0.5467], ["O", 0.2244, 0.1967, 0.2538], ["B", 0.61, 0.4193, 0.631], ["O", 0.7851, 0.2254, 0.6963], ["O", 0.6215, 0.9269, 0.2375], ["O", 0.3476, 0.9491, 0.7283], ["B", 0.1142, 0.0462, 0.725], ["O", 0.7585, 0.5388, 0.2785], ["O", 0.5837, 0.4895, 0.6], ["O", 0.9068, 0.0747, 0.3222], ["B", 0.0329, 0.8498, 0.3642], ["B", 0.5697, 0.992, 0.8686], ["O", 0.3756, 0.2837, 0.7728], ["O", 0.1127, 0.9575, 0.5068], ["B", 0.7033, 0.4273, 0.4099], ["O", 0.3182, 0.7546, 0.8358], ["Hf", 0.7743, 0.9536, 0.2798], ["B", 0.6999, 0.8905, 0.8773], ["O", 0.456, 0.3722, 0.5326], ["Hf", 0.3679, 0.8125, 0.7036], ["O", 0.0445, 0.8667, 0.2292], ["B", 0.6461, 0.8918, 0.6788], ["O", 0.4839, 0.2247, 0.827], ["Hf", 0.4327, 0.1572, 0.3676], ["O", 0.189, 0.6208, 0.507], ["B", 0.1296, 0.8488, 0.8342], ["Hf", 0.0719, 0.1886, 0.2887], ["O", 0.9374, 0.0518, 0.2352], ["B", 0.2456, 0.4163, 0.6941], ["O", 0.8611, 0.7448, 0.4944], ["O", 0.8345, 0.3927, 0.2897], ["B", 0.2225, 0.2099, 0.3905], ["B", 0.1383, 0.0522, 0.8418], ["O", 0.5744, 0.1823, 0.6931], ["O", 0.0258, 0.4675, 0.6837], ["B", 0.0376, 0.3931, 0.7189], ["O", 0.744, 0.404, 0.8769], ["B", 0.4739, 0.4441, 0.5725], ["O", 0.1736, 0.1707, 0.7329], ["Hf", 0.7264, 0.2429, 0.3294], ["O", 0.3888, 0.4799, 0.5868], ["O", 0.986, 0.9855, 0.7216], ["O", 0.8124, 0.8091, 0.7598], ["O", 0.6484, 0.381, 0.4536], ["B", 0.5953, 0.1646, 0.5859], ["O", 0.2637, 0.1215, 0.8322], ["O", 0.283, 0.5051, 0.4202], ["O", 0.3795, 0.1371, 0.2409], ["B", 0.7921, 0.6855, 0.7765], ["O", 0.4516, 0.9711, 0.8583], ["O", 0.6001, 0.5929, 0.3293], ["B", 0.8389, 0.5741, 0.6395], ["O", 0.4759, 0.0614, 0.5931], ["O", 0.8025, 0.5483, 0.4068], ["O", 0.5942, 0.6905, 0.4812], ["O", 0.1718, 0.9752, 0.722], ["O", 0.4634, 0.6715, 0.6339], ["O", 0.8588, 0.7857, 0.6791], ["O", 0.9072, 0.7882, 0.3491], ["O", 0.1025, 0.329, 0.4542], ["O", 0.2254, 0.762, 0.3189], ["B", 0.0022, 0.5611, 0.6948], ["Hf", 0.8597, 0.7193, 0.4253], ["B", 0.124, 0.4762, 0.2803], ["B", 0.5207, 0.7019, 0.5167], ["B", 0.5666, 0.7591, 0.6077], ["O", 0.0703, 0.6452, 0.3784], ["B", 0.6088, 0.0235, 0.2532], ["B", 0.3691, 0.8393, 0.4271], ["O", 0.3934, 0.6125, 0.8239], ["O", 0.6608, 0.8571, 0.6324], ["O", 0.0296, 0.6339, 0.4626], ["O", 0.3375, 0.7663, 0.5653], ["O", 0.0644, 0.6977, 0.5453], ["O", 0.1542, 0.5406, 0.2371], ["B", 0.6809, 0.1986, 0.6701], ["O", 0.0847, 0.3513, 0.2798], ["O", 0.8248, 0.2419, 0.3847], ["O", 0.2759, 0.4957, 0.6551], ["O", 0.6845, 0.607, 0.7967], ["O", 0.0517, 0.8632, 0.4131], ["O", 0.0758, 0.1088, 0.8585], ["B", 0.585, 0.0422, 0.416], ["O", 0.4475, 0.3545, 0.2531], ["O", 0.8459, 0.6695, 0.6091], ["O", 0.2893, 0.8784, 0.4438], ["B", 0.6511, 0.7079, 0.3489], ["O", 0.2665, 0.3019, 0.4266], ["O", 0.3627, 0.0868, 0.5258], ["H", 0.9529, 0.0208, 0.2049], ["H", 0.7082, 0.7203, 0.2488], ["H", 0.1259, 0.9391, 0.2231], ["H", 0.178, 0.6277, 0.2412], ["H", 0.8029, 0.0718, 0.8726], ["H", 0.4473, 0.4252, 0.8952], ["H", 0.7194, 0.4629, 0.8884], ["H", 0.9858, 0.0541, 0.8638]]}, "definitions": "The barrier for holes is the channel's valence edge less the insulator's, and that for electrons is the insulator's conduction edge less the channel's. By our own rule, the glass's valence edge passes over one filled level for every 20 anions, which in oxides usually puts it 0.2 to 0.7 eV under the highest, and with nitrogen can put it further. Its conduction edge passes over up to as many empty levels that are spread over fewer than ten atoms.", "run_times": ["r²SCAN and HSE06 on the channel in our DFT code, 2 runs (3 to 12 atoms): 17 to 235 s each on 16 vCPUs (AMD EPYC, Intel Xeon).", "melt, quench and vibrations of the glass with PET-MAD, 6 runs (117 atoms): 2,475 to 3,810 s each on 4 vCPUs (AMD EPYC).", "r²SCAN relaxation of the glass in our DFT code, 6 runs (117 atoms): 193 to 796 s each on 16 vCPUs (AMD EPYC).", "levels of the glass in our DFT code, once with HSE06 and twice with dielectric-dependent PBE0, 6 runs (117 atoms): 282 to 565 s each on 16 vCPUs (AMD EPYC, Intel Xeon).", "melt and quench of the film with PET-MAD, 16 runs (181 atoms): 1,785 to 5,230 s each on 4 vCPUs (AMD EPYC, Intel Xeon).", "relaxation of the sheet on the film with PET-MAD and D3, 16 runs (217 atoms): 656 to 1,534 s each on 4 vCPUs (AMD EPYC).", "r²SCAN+rVV10 relaxation of the stack in our DFT code, 16 runs (217 atoms): 129 to 228 s each on 16 vCPUs (AMD EPYC, Intel Xeon)."]}